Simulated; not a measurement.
{"fragment": "Mo(CH2CHCH2)4", "formula": "MoC12H20", "covered_by": "CO*, 16 in the cell, or 9.1 a nm²", "face": "Mo(110)", "about": "Part of a network of reactions for the thermal atomic layer deposition of Mo on itself. The slab was cut from the crystal at rev-vdW-DF2's lattice (a = 3.149 Å), and is 6.7 Å thick, with its lowest 50% of atoms held. In rev-vdW-DF2's tests of this slab with Cl, CO and an adatom, a finer k-mesh than the energies' moved an energy of adsorption by up to 0.03 eV (1.5%), a wider cell (where the site was the same) by 0.02 eV (0.8%), and more held layers by 0.02 eV (0.9%), where the percentages are of those energies' mean size. ", "method": "Plane-wave PAW DFT in our DFT code. rev-vdW-DF2 made the structures and vibrations, from starts that learned potentials proposed, and r²SCAN+rVV10, optB88-vdW and RPBE are single points on those structures. optB88-vdW is close kin to rev-vdW-DF2, so their agreement shows little. RPBE has no dispersion, so it binds large fragments too weakly, to the slab and to each other. A star marks what is adsorbed. Energies are electronic, with no zero-point energy unless they say so. PET-MAD ran with D3 dispersion. The slab is Mo100, with its lowest 50 atoms held, in a cell of 1.75 nm² by 30 Å, with a dipole correction. Its k-mesh is 2×2 shifted for structures and 3×3 for energies, which are extrapolated from a Gaussian smearing of 0.2 eV. Each energy had a search for lower electronic states. rev-vdW-DF2's also tested for a magnet, and the other methods have spin only where it found one. In a bond or a structure the slab's atoms are marked (s) and the layer's (l), and z is from the slab's highest atom under the layer alone. Atoms count as bonded within 1.22 times the sum of their covalent radii plus 0.1 Å, and hollows of different stacking aren't told apart. Wavenumbers are with the slab held still, so by the reduced mass the stretch of a bond to one of its atoms is too low, by up to about half where that atom is much the lighter. The layer is held still too, so the stretch of a heavy atom's bond to one of its light atoms can be several times too low. The layer's copies are spectators, and whatever the equation names is added to them. Every structure has that same count, which stay whole on the slab but are arranged anew, and its energy is taken against the layer alone, as its own search arranged it, which needn't be the lowest way. What is added can squeeze the spectators into the rest of a small cell, which can cost more than on a wide face at this coverage. Only a metal atom that is added, bare or in a complex, may bond to spectators, and not if one of its ligands is their like. Any other bond to one counts as another species, and so as another step. Whether such a layer would form, or last at a process's temperature, isn't tested here.", "the_layer_alone_in_rev-vdW-DF2": {"copies_by_their_bonds": {"C to 1 Mo": 5, "C to 3 Mo": 4, "C to 2 Mo": 3, "C to 2 Mo; O to 1 Mo": 2, "C to 3 Mo; O to 1 Mo": 1, "C to 4 Mo; O to 2 Mo": 1}}, "known_errors": ["Against 9 binding energies of H, O and small molecules on Ru, Rh and Ir, derived from measurements, the mean absolute error was 0.33 eV (29% of the mean size) in rev-vdW-DF2, 0.49 (43%) in r²SCAN+rVV10, 0.33 (29%) in optB88-vdW and 0.29 (25%) in RPBE. In rev-vdW-DF2, all of them were too strong. RPBE's error is mostly that of NH₃ and two alkanes, which it binds too weakly or not at all. In rev-vdW-DF2, 7 differences between them of over 0.2 eV (0.61 on average) were 25% off, and 100% had the right sign. So rev-vdW-DF2 missed our pass mark (0.2 eV and 25%, with differences under 50% off and 85% right in sign). Trends between faces are barely tested. No measured case had a halogen, a precursor or a large ligand, or was on Mo or a compound.", "In all 26 whole reactions that were checked against tabulated enthalpies (of metal halides, carbonyls and RuO₄), all four methods put the way from the gaseous precursor to the film too far uphill, by a mean 1.6 to 1.9 eV a molecule (47% to 57% of the mean size). Their spread doesn't show this error, and how it's shared among the steps is unknown.", "That check is of clean faces. Among spectators only two values were checked, water's binding among O on Ru and CO's barrier to burning among O on Rh (with 0.44 of a layer, against the measured 0.5), and the mean absolute error was 0.18 eV (20% of the mean size) in rev-vdW-DF2, 0.33 (37%) in r²SCAN+rVV10, 0.18 (21%) in optB88-vdW and 0.27 (30%) in RPBE. These are too few for a pass.", "A lower arrangement may exist. A fragment that is no step's reactant has seldom had such a start.", "Of 161 random states and tops on covered faces, a search twice as long from another seed found one lower by over 0.1 eV for 29 (18%), by 1.12 eV at most, and only a higher one for 25. It found one for 1 of the 2 that had none.", "In 14 random cases with no spin in the narrower cells, VASP's r²SCAN+rVV10 gave the saddles' heights over their two ends within 0.008 eV of this program's on average (1.0% of their mean size), and 0.04 eV at worst."], "search": "The learned potential PET-MAD relaxed 56 starts, and then 48 changes to the lowest. The starts brought the free molecule down onto the layer or into a hole in it, or took its poses from the clean face, so a lower form may lie behind a barrier. Some were set aside, as it broke up (4 starts). Another learned potential relaxed the lowest again. DFT relaxed 6 of the proposed structures. The given state is from one that was taken from the path of a step.", "reaction": "Mo(CH2CHCH2)4(g) → Mo(CH2CHCH2)4*", "its_energy_eV": {"covered": {"rev-vdW-DF2": -1.17, "r²SCAN+rVV10": -1.55, "optB88-vdW": -1.13, "RPBE": 1.98, "range": "3.53 eV, 242% of their mean size (0.42 eV without RPBE)", "signs": "differ, but only by RPBE's"}, "clean": {"rev-vdW-DF2": -2.42, "r²SCAN+rVV10": -2.95, "optB88-vdW": -2.16, "RPBE": -0.26}}, "rise_from_the_clean_face_eV": {"rev-vdW-DF2": 1.24, "r²SCAN+rVV10": 1.4, "optB88-vdW": 1.03, "RPBE": 2.25, "range": "1.22 eV, 82% of their mean size (0.37 eV without RPBE)", "signs": "agree"}, "in_rev-vdW-DF2": {"bonded": "C to 3 Mo (×2); H to 1 Mo (×3); C to 1 Mo (×2); C to 2 Mo", "bonded_on_the_clean_face": "C to 3 Mo (×3); C to 1 Mo (×2); H to 1 Mo (×3); C to 2 Mo", "bonds_to_the_slab_Å": {"C2–Mo(s)": [2.29, 2.47, 2.69], "H4–Mo(s)": [2.11], "C5–Mo(s)": [2.58], "C10–Mo(s)": [2.51], "H12–Mo(s)": [2.1], "C13–Mo(s)": [2.35, 2.47, 2.53], "H14–Mo(s)": [2.1], "C15–Mo(s)": [2.18, 2.63]}, "own_bonds_Å": {"Mo1–C5": 2.31, "C2–C5": 1.5, "Mo1–C7": 2.36, "C5–C7": 1.4, "Mo1–C10": 2.22, "C10–H12": 1.15, "C10–C13": 1.51, "C13–C15": 1.51, "Mo1–C18": 2.31, "Mo1–C21": 2.27, "C18–C21": 1.41, "Mo1–C23": 2.24, "C21–C23": 1.41, "Mo1–C26": 2.34, "Mo1–C29": 2.28, "C26–C29": 1.4, "Mo1–C31": 2.22, "C29–C31": 1.42}, "bader_charge_e": -0.42, "bader_charges_e": {"Mo1": 1.43, "C2": -0.4, "C5": -0.24, "C7": -0.13, "C10": -0.3, "C13": -0.34, "C15": -0.36, "C18": -0.16, "C21": -0.09, "C23": -0.2, "C26": -0.16, "C29": -0.1, "C31": -0.21}, "work_function_eV": {"the_layer_alone": 6.41, "with_it": 4.97}, "wavenumbers_cm-1": "50 57 81 95 112 129 144 153 195 197 208 228 237 256 307 313 322 328 336 361 377 379 400 412 435 436 467 482 503 511 521 545 591 672 689 693 715 760 762 809 816 894 895 897 907 917 920 925 935 952 966 967 971 999 1013 1018 1020 1049 1078 1111 1163 1164 1198 1209 1212 1223 1230 1233 1313 1343 1361 1373 1377 1381 1443 1451 1459 1487 1495 2483 2620 2634 2661 2861 2924 2955 2997 2998 3050 3052 3057 3060 3067 3077 3098 3107 3146 3156 3163", "to_the_nearest_spectators_Å": ["H28–O(l) 2.11", "H8–O(l) 2.32", "H3–O(l) 2.34"], "structure_Å": "Mo1 0.00 0.00 4.14; C2 2.16 0.48 1.71; H3 3.13 0.80 2.13; H4 2.17 -0.65 1.86; C5 1.08 1.18 2.46; H6 0.13 1.41 1.89; C7 1.30 1.90 3.64; H8 0.71 2.78 3.87; H9 2.30 1.89 4.08; C10 -0.89 -0.99 2.36; H11 -1.17 -2.02 2.60; H12 0.10 -1.02 1.79; C13 -2.03 -0.30 1.65; H14 -2.93 -0.96 1.81; C15 -2.49 1.13 1.79; H16 -1.91 1.82 2.43; H17 -3.54 1.19 2.14; C18 -2.17 -0.34 4.87; H19 -2.58 -1.31 5.12; H20 -2.72 0.19 4.08; C21 -1.48 0.44 5.81; H22 -1.20 0.02 6.78; C23 -0.89 1.65 5.37; H24 -0.22 2.20 6.03; H25 -1.42 2.28 4.64; C26 0.03 -2.13 5.09; H27 -0.84 -2.53 5.63; H28 0.36 -2.73 4.24; C29 0.94 -1.30 5.76; H30 0.75 -0.98 6.78; C31 1.94 -0.65 5.00; H32 2.58 0.09 5.48; H33 2.41 -1.20 4.16; Mo(s) 1.13 1.41 -0.11; Mo(s) 2.07 -1.09 -0.21; Mo(s) 3.84 1.41 -0.18; Mo(s) -0.73 -1.12 -0.14; Mo(s) -3.40 -1.15 -0.22; Mo(s) -1.62 1.38 -0.20; Mo(s) -4.25 1.47 -0.15; O(l) 1.58 -2.82 2.53; O(l) -0.89 4.09 2.81; O(l) 5.33 0.10 2.52"}, "run_times": ["a search for a fragment's layers with the learned potential PET-MAD (166 atoms): 9,360 s on 16 vCPUs (AMD EPYC).", "anneals by molecular dynamics, and relaxations with a learned potential, and not DFT (132 atoms): 78 s on one shared H100.", "relaxations with a learned potential, and not DFT, 2 runs (132 to 165 atoms): 2 s each on one shared H100.", "rev-vdW-DF2 relaxation of a slab in our DFT code, 10 runs (132 to 165 atoms): 332 to 2,659 s each on 16 vCPUs (AMD EPYC, Intel Xeon).", "rev-vdW-DF2 single point on a slab in our DFT code, with a search for lower electronic states, 2 runs (132 atoms): 73 to 453 s each on 16 vCPUs (AMD EPYC).", "a search for a fragment's poses with the learned potential PET-MAD (133 atoms): 1,931 s on 16 vCPUs (AMD EPYC).", "a search for a fragment's poses among spectators with the learned potential PET-MAD (165 atoms): 2,374 s on 16 vCPUs (Intel Xeon).", "a run of our DFT code that needed more memory, 2 runs (132 to 165 atoms): 168 to 418 s each on 16 vCPUs (AMD EPYC, Intel Xeon).", "rev-vdW-DF2 single point on a slab in our DFT code, with a search for lower electronic states, 2 runs (132 to 165 atoms): 299 to 453 s each on 32 vCPUs (AMD EPYC).", "r²SCAN+rVV10 single point on a slab in our DFT code, with a search for lower electronic states, 2 runs (132 to 165 atoms): 376 to 430 s each on 16 vCPUs (AMD EPYC).", "optB88-vdW single point on a slab in our DFT code, with a search for lower electronic states, 2 runs (132 to 165 atoms): 128 to 147 s each on 16 vCPUs (AMD EPYC).", "RPBE single point on a slab in our DFT code, with a search for lower electronic states, 2 runs (132 to 165 atoms): 118 to 144 s each on 16 vCPUs (AMD EPYC).", "rev-vdW-DF2 force constants of an adsorbate by finite differences in our DFT code, 6 runs (165 atoms): 1,604 to 2,259 s each on 16 vCPUs (AMD EPYC, Intel Xeon)."]}